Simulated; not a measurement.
{"formula": "Ca5Ge2Te2", "space_group": "Cmce", "property": "refractive index and optical absorption", "method": {"name": "r²SCAN+rVV10 by independent particles, moved to HSE06's gap, without excitons, local fields, phonons or spin–orbit coupling", "program": "dft", "known_error": "In our tests on 54 crystals with direct gaps over 1.2 eV, it missed the refractive index measured below the gap by 3% on average, while Abbe numbers were about a quarter too high, and absorption near the edge was often only half the measured."}, "notes": ["If p, d or f levels of Te form a band edge, spin–orbit coupling mixes them, which can brighten a weak or forbidden transition, though not one that parity forbids.", "The onsets share the error of HSE06's gap. In our tests on 150 semiconductors to which it gave 1 to 4 eV, HSE06 missed the measured gap by 0.3 eV on average, and was up to about 1 eV too narrow in ionic ones.", "Coordinates of k are in the reciprocal axes of the conventional cell.", "The remaining notes are on the crystal's structure and ground state.", "The gap in r²SCAN+rVV10 is typically 20 to 30% too narrow, by our tests."], "values": {"refractive_index_at_long_wavelengths": 3.09, "electronic_permittivity": 9.56, "refractive_index_at_589_nm": 4.05, "refractive_index_at_589_nm_by_polarisation": {"along a": 4.07, "along b": 3.96, "along c": 4.1}, "birefringence_at_long_wavelengths": 0.148, "birefringence_at_589_nm": 0.142, "abbe_number": null, "onset_of_direct_absorption_at_1_per_μm_eV": 1.66, "onset_above_band_gap_eV": 0.15, "onset_of_direct_absorption_at_10_per_μm_eV": 1.94, "direct_absorption_at_589_nm_per_μm": 7.4, "efficiency_of_an_ideal_solar_cell_0.5_μm_thick_by_direct_absorption_percent": 26.5}, "structure": {"cell": {"a": 15.797, "b": 7.944, "c": 7.959}, "sites": [["Ca", "4a", 0, 0, 0], ["Ca", "16g", 0.1287, 0.1691, 0.3319], ["Ge", "8f", 0, 0.1194, 0.6189], ["Te", "8d", 0.2056, 0, 0]], "relaxed_in": "r²SCAN+rVV10", "starting_structure": "a guess, made by putting other elements into another crystal's structure, and relaxing or resizing it with learned potentials"}, "ground_state": {"method": "r²SCAN+rVV10", "program": "dft", "energy_above_hull_meV_per_atom": 0, "magnetic_order": "none"}, "notes_on_the_results": {"notes": ["Every transition is moved up by 0.31 eV, which makes the least direct gap 1.62 eV, as in HSE06. The band gap in HSE06 is 1.51 eV, and without phonons nothing is absorbed between the two.", "The transition across r²SCAN+rVV10's least direct gap, at a point near k = (0, 0.24, 0.29), is forbidden or nearly so: its Kane energy 2|p|²/m is under 0.01 eV. The first transition at that point whose mean Kane energy is 1 eV or more lies 0.82 eV higher.", "The polarisations' onsets lie close together: their spread, from where one reaches 1 per μm to where all do, is 0.04 eV.", "Up to 9 eV, the mean ε₂, smoothed by 0.1 eV, has peaks of 17 at 2.5 eV and 12 at 3.3 eV.", "Light of 589 nm lies above the direct gap, so the index there is the real part of a complex one, which we haven't tested and which can change fast with the wavelength. The mean index doesn't rise from 656 nm to 486, where it is 3.81 and 3.75, so it has no Abbe number.", "Sunlight (AM1.5G) offers 28.6 mA/cm² above the band gap of 1.51 eV, of which a film 500 nm thick on a mirror, with no reflection at its front, absorbs 23.8 by direct transitions. With only the radiative loss of a perfect absorber with that gap, a film's efficiency would be 26.5%."]}, "run_times": {"this_property": ["HSE06 single point with band energies (18 atoms, 36 k-points, bands at 8 k-points): 53 s on 32 vCPUs (Intel Xeon).", "r²SCAN+rVV10 single point with independent-particle optics (18 atoms, 36 k-points, 249 bands, k·p interpolation between the k-points): 3.6 min on 4 vCPUs (Intel Xeon).", "r²SCAN+rVV10 single point with independent-particle optics (18 atoms, 36 k-points, 1 k-point for the optics, 78 empty bands): 71 s on 4 vCPUs (Intel Xeon).", "Together these used 47 vCPU-minutes."]}}